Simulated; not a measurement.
{"formula": "Mg2CdSe3", "space_group": "Cc", "property": "point defect", "of": {"defect": "interstitial H"}, "method": {"name": "HSE06 supercell at one k-point, with the atoms held where r²SCAN+rVV10 left them after a search in PBEsol, and corrected for its size", "program": "VASP 6.6.1, with our DFT code for the band gap and the permittivities, and pydefect 0.10.1 for the correction", "known_error": "Hydrogen's levels were 0.09 eV from measured ones on average in eight semiconductors."}, "notes": ["Charges from +1 to −1 were calculated, in a supercell of 48 atoms whose images lie 11.2 Å apart. There, at one mean-value k-point, away from Γ, VASP relaxed eleven defect structures with PBEsol, and then, with r²SCAN+rVV10, the best at each charge that the defect held. A relaxation stops, often at its first step in the second functional, once it is predicted to gain under 4 meV more in the first or 8 meV in the second, and that gain is counted. One that runs out of steps may have up to 50 meV left. The size correction (after Kumagai and Oba) uses a static permittivity of 7.5.", "Only its likeliest places were calculated, so a lower one may have been missed. Only the nearest neighbours are listed, so longer bonds may be left out.", "The remaining notes are on the crystal's structure and ground state.", "The gap in r²SCAN+rVV10 is typically 20 to 30% too narrow, by our tests."], "caution": "Some of these results are doubtful; see the notes after them.", "structure": {"cell": {"a": 7.327, "b": 12.691, "c": 7.33, "beta": 109.48}, "sites": [["Mg", "4a", 0, 0.0828, 0], ["Mg", "4a", 0.0017, 0.2488, 0.5], ["Cd", "4a", 0.0019, 0.415, 0.001], ["Se", "4a", 0.3707, 0.0874, 0.1184], ["Se", "4a", 0.373, 0.2552, 0.6287], ["Se", "4a", 0.385, 0.4168, 0.129]], "relaxed_in": "r²SCAN+rVV10", "starting_structure": "a calculated one from the Alexandria database"}, "values": {"host_band_gap_eV": 2.88, "stable_charges": [1, -1], "transition_levels": [{"charges": "+1/-1", "above_valence_band_eV": 1.93, "below_conduction_band_eV": 0.96}]}, "ground_state": {"method": "r²SCAN+rVV10", "program": "our DFT code", "energy_above_hull_meV_per_atom": 17, "magnetic_order": "none"}, "notes_on_the_results": {"notes": ["VASP then ran HSE06 on four of the defect's structures and on the perfect cell, with the atoms held. Those are the states that were stable in r²SCAN or might become so, and the hybrid hasn't tested any other charge. The valence-band top is the perfect cell's highest level, moved by r²SCAN's step from its k-point to the true top, and the gap of 2.9 eV is HSE06's by our DFT code.", "As the Fermi level rises through the gap, the defect's charge goes from +1 to −1. (+1/−1) lies 1.93 eV above the valence-band top and 0.96 eV below the conduction-band bottom. It takes more than one electron at once (negative U), and there the charge 0 lies 0.71 eV higher.", "Counting from the valence-band top, the study from r²SCAN+rVV10's energies, in the same gap, has (+1/−1) at 1.81 eV.", "At a charge of +1, it has 1 Se at 1.49 Å. At a charge of −1, it has 3 Mg at 2.03 to 2.06 Å.", "HSE06 often makes so wide a gap too narrow, by a few tenths of an eV or, in the widest, by over 2 eV, so levels may lie further from one edge or both than is given, and one just inside the true gap may be missed."]}, "run_times": {"this_property": ["Our DFT code, r²SCAN single point, 2 runs (12 atoms): 19 s (36 k-points) and 56 s (5×5×5 k-mesh) on 4 vCPUs (Intel Xeon).", "Our DFT code, r²SCAN single point with band energies, 2 runs (12 atoms, 36 k-points): 28 s (bands at 13 k-points) and 73 s (bands at 78 k-points) on 4 vCPUs (Intel Xeon).", "Our DFT code, HSE06 single point with band energies (12 atoms, 36 k-points, bands at 1 k-point): 2.1 min on 16 vCPUs (AMD EPYC).", "Our DFT code, r²SCAN single point with band energies (12 atoms, 4×4×4 k-mesh, bands at 4 k-points): 20 s on 4 vCPUs (AMD EPYC).", "Our DFT code, r²SCAN DFPT Γ-point phonons, permittivity and Born charges with their ground state (12 atoms, 60 k-points, further k-points of its own for the field's response): 1.8 min on 16 vCPUs (AMD EPYC).", "pydefect, finite-size charge corrections, 16 runs: 2 to 3 s each on 4 vCPUs (AMD EPYC), summing to 38 s.", "Its runs, timed or not, include those on the perfect crystal, and the semilocal search for the defect's structures."]}}